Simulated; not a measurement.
{"formula": "TlPuI4", "space_group": "C2/m", "property": "magnetic ordering temperature, exchange couplings and magnons", "method": {"name": "r²SCAN+rVV10 fit to collinear orders' energies, with a classical Monte Carlo", "program": "The DFT code and UppASD 6.0.2", "known_error": "Our tests had too few crystals with such spins to give its error."}, "notes": ["These values belong to the calculated collinear order, which may well not be the real one, and another order would have others.", "The couplings are from the energies of collinear orders, with the relaxed crystal held. 14 runs were made, in cells of up to 24 atoms. The k-meshes have 20 to 40 points.", "The Curie–Weiss temperature is much rougher than an ordering temperature, and can have the wrong sign where couplings compete.", "With the same couplings, quantum spins S would have mean-field and Curie–Weiss temperatures (S + 1)/S times as large as these classical ones.", "The remaining notes are on the crystal's structure and ground state.", "A partly filled 5f shell has several states in r²SCAN, and a calculation can end in one that is up to 0.1 eV per atom above the lowest, with another gap and another ranking of the magnetic orders.", "r²SCAN puts the filled 5f levels of plutonium too high and the empty ones too low, so the real gap may be much wider than r²SCAN's, as it was by 1.5 to 2 eV in our tests of three dioxides.", "With spin–orbit coupling a gap in r²SCAN+rVV10 is usually too narrow, so it needn't be nearer the real one than the gap without.", "r²SCAN+rVV10 can choose the wrong magnetic order, or give one to a crystal that really has none."], "caution": "Some of these results are doubtful; see the notes after them.", "values": {"neel_temperature_K": null}, "structure": {"cell": {"a": 13.846, "b": 4.613, "c": 8.566, "beta": 103.11}, "sites": [["Tl", "2a", 0, 0, 0], ["Pu", "2d", 0, 0.5, 0.5], ["I", "4i", 0.127, 0, 0.3994], ["I", "4i", 0.3652, 0, 0.1645]], "relaxed_in": "r²SCAN+rVV10", "starting_structure": "a calculated one from the Alexandria database"}, "ground_state": {"method": "r²SCAN+rVV10", "program": "dft", "energy_above_hull_meV_per_atom": 28, "magnetic_order": "antiferromagnetic"}, "notes_on_the_results": {"notes": ["Because of the f moments of Pu, none of the figures below is given as a value.", "They are fitted to E = −Σ J e·e over pairs of unit vectors, so a positive J favours parallel spins. There are 4 couplings, out to 9.2 Å, which take in those of longer bonds. Of the couplings, 1 is too small to tell from none, and taken as none. The fit misses the energies by 0.02 meV per spin, where those energies span 1.1 meV per spin. So large a misfit could hide weak couplings that matter, so the results are rough. The spins are Pu 5.0 μB, by the orders' net moments. Spin–orbit coupling is left out, and the functional describes the f moments of Pu badly, so what follows may be far from the truth.", "The chief couplings in meV, each with the first atom's number of such neighbours and how their spins lie: Pu–Pu −0.47 (2 at 4.61 Å, opposed), +0.07 (4 at 7.30 Å, half opposed), −0.02 (2 at 8.57 Å, parallel).", "All of one atom's couplings add up to: Pu +0.88 meV. In such a sum each counts as positive where it favours this order. In the model, parallel spins lie 0.80 meV per spin above this order, with the structure held.", "Cooled in UppASD, the model ends in a spiral or canted state, 0.05 meV per spin below this order. That gain is 10.8% of the cooled state's energy. In that state the Pu–Pu pairs at 7.30 Å that are opposed in this order have a mean cosine of −0.06, and the Pu–Pu pairs at 7.30 Å that are parallel in this order have a mean cosine of +0.17.", "In a classical Monte Carlo (UppASD) the cooled state orders at 1.0 K, against 3.8 K in mean field. That state isn't the collinear order that was calculated. The Curie–Weiss temperature is −2.8 K for these classical spins.", "The remaining notes are on the crystal's structure and ground state.", "The ground state's moments on plutonium are the spins alone, without the orbital moments that spin–orbit coupling brings. The real moments on plutonium, and their order, may be quite different, or they may vanish."]}, "run_times": {"this_property": ["r²SCAN+rVV10 single point, 14 runs (spin-polarised): from 50 s (12 atoms, 40 k-points) to 4.9 min (24 atoms, 24 k-points) on 16 vCPUs (Intel Xeon), summing to 30 min.", "UppASD, classical Heisenberg Monte Carlo temperature scan with the model's ground state (2 spins and 8 couplings per cell, supercells of some thousands of spins): 41 s on 16 vCPUs (AMD EPYC).", "Together these used 8.2 vCPU-hours."]}}